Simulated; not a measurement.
{"material": "amorphous Nb₃₂Ba₉Te₅₉ oxide", "family": "optical oxide films and glasses", "design": {"base": "Te", "second": "Nb", "second_percent": 32, "third": "Ba", "third_percent": 9, "fourth": null, "fourth_percent": 0}, "nominal_atomic_percent": {"Ba": 2.93, "Nb": 10.42, "O": 67.43, "Te": 19.22}, "method": "One cell of this glass, which learned potentials quenched from the melt and DFT then relaxed. One cell's values scatter about the glass's. Springs kept the hot anions from pairing. So fast a quench leaves more disorder than a real glass has, and the composition may really crystallise or unmix. VASP then calculated the cells in r²SCAN+rVV10 at one k-point, without spin. A cell counts as relaxed if no force is over 0.15 eV/Å. A learned potential proposes how the ions follow a strain or a field, and directions in which it slides are pinned. That can leave one cell's modulus a fifth too high. The moduli are Voigt's averages, an upper bound. Neighbours are counted within 1.32 times the cation's usual distance to its three nearest anions, and their means are over the cations. The mean bond length averages each kind of bond's median. The formation energy is from the elements' crystals and molecules, whose runs had their own cutoff and k-meshes, with no correction. The electrons' responses are plain r²SCAN's. The spectrum is of independent electrons on a finer mesh, with the empty bands raised by HSE06's shift. Tauc's line is fitted where α is 30,000 to 200,000 per cm, and no gap is given where it ends well below the cells' lowest transitions. The index is at 633 nm, from ε∞ in a finite field, with that spectrum's dispersion.", "check_against_measurements": {"summary": "Against measurements on dense films and bulk glasses of oxides and oxynitrides, this method's mean error, and its root-mean-square error in a change, were: density 1% low and 5% (45 cases); Young's modulus 18% low and 21% (29 cases); index 1% high and 3% (34 cases); dielectric constant κ 3% low and 37% (76 cases); Tauc gap 13% low and 23% (31 cases, and 1 with no value). Over amorphous materials of all sorts, they were 1% high and 2% for 50 bond lengths, and 1% high and 13% for 53 coordination numbers. No formation energy or thermal conductivity was compared.", "properties": {"density": {"bar": "met", "least_change_taken_as_resolved": "12%"}, "Young's modulus": {"bar": "missed, with an error in a change of 21% (23% among films), against a bar of 11% and 64% for predicting no change", "least_change_taken_as_resolved": "26%"}, "refractive index": {"bar": "missed, with an error in a change of 4.1% among films, against a bar of 3.5% and 19% for predicting no change", "least_change_taken_as_resolved": "7%"}, "dielectric constant κ": {"bar": "missed, with an error in a change of 37% (45% among films), against a bar of 15% and 90% for predicting no change", "least_change_taken_as_resolved": "57%"}, "Tauc gap": {"bar": "missed, with an error in a change of 23%, against a bar of 9% and 39% for predicting no change", "least_change_taken_as_resolved": "26%"}, "mean bond length": {"bar": "missed, with an error in a change of 2.7% among films, against a bar of 2% and 22% for predicting no change", "least_change_taken_as_resolved": "4%"}, "mean coordination number": {"bar": "missed, with an error in a change of 13% (15% among films), against a bar of 10% and 69% for predicting no change", "least_change_taken_as_resolved": "17%"}}}, "atoms_in_the_cell": {"Ba": 3, "Nb": 10, "O": 66, "Te": 19}, "density_g_per_cm3": 5.109, "youngs_modulus_gpa": 52.968, "mean_coordination": 4.938, "mean_bond_length_angstrom": 2.099, "formation_energy_ev_per_atom": -1.892, "static_dielectric_constant": 26.298, "refractive_index": 2.132, "tauc_gap_ev": 3.789, "bulk_modulus_gpa": 36.003, "shear_modulus_gpa": 21.106, "electronic_dielectric_constant": 4.292, "hse06_gap_between_levels_at_gamma_ev": 3.833, "failures": [], "structure_from_the_learned_potential": {"cubic_cell_side_angstrom": 11.508, "positions_angstrom": {"Ba": [[5.143, 10.991, 0.445], [10.604, 6.429, 10.757], [1.276, 2.247, 10.544]], "Nb": [[11.373, 3.863, 2.166], [6.113, 6.157, 10.596], [9.742, 6.751, 3.84], [1.211, 10.098, 0.326], [5.114, 7.817, 2.779], [2.6, 7.677, 10.517], [1.609, 10.504, 8.458], [6.495, 2.595, 10.239], [2.076, 2.306, 6.872], [3.902, 10.412, 4.301]], "O": [[0.767, 8.391, 11.165], [6.693, 1.762, 0.268], [1.343, 1.076, 8.044], [11.329, 2.103, 1.301], [4.129, 0.388, 2.982], [5.719, 4.301, 10.854], [3.252, 2.651, 1.408], [8.29, 3.537, 10.17], [5.77, 10.38, 9.232], [10.659, 7.347, 1.897], [0.8, 3.788, 6.369], [3.428, 11.015, 8.449], [3.064, 5.282, 3.084], [1.195, 11.144, 10.198], [10.361, 1.541, 9.82], [11.111, 4.411, 9.033], [9.612, 2.931, 2.978], [3.783, 9.018, 2.503], [7.957, 10.431, 0.451], [0.816, 9.514, 2.146], [10.772, 10.727, 0.332], [1.126, 3.321, 3.487], [9.32, 8.727, 10.652], [1.933, 10.525, 4.15], [2.121, 8.722, 8.886], [6.217, 3.5, 8.122], [1.15, 10.143, 6.671], [2.462, 6.79, 0.795], [1.247, 1.206, 5.453], [6.095, 9.653, 6.647], [3.03, 9.391, 11.33], [9.522, 6.064, 5.59], [7.252, 2.668, 5.57], [5.856, 10.121, 4.054], [8.331, 9.789, 8.263], [7.653, 1.38, 8.986], [1.199, 4.532, 0.964], [4.667, 7.703, 7.679], [6.875, 5.309, 6.078], [9.538, 1.089, 6.566], [3.904, 1.964, 7.253], [6.254, 7.526, 4.393], [6.894, 6.132, 8.994], [11.067, 5.311, 3.374], [3.804, 8.408, 4.886], [9.908, 4.564, 0.917], [10.018, 7.283, 8.194], [5.043, 6.344, 1.648], [4.345, 6.899, 10.333], [3.068, 3.268, 5.232], [11.384, 7.881, 4.367], [10.933, 9.97, 8.788], [4.021, 11.201, 5.856], [2.241, 0.191, 1.012], [6.358, 8.832, 1.852], [7.72, 5.924, 0.325], [8.347, 5.659, 2.949], [1.652, 6.132, 9.725], [4.98, 1.396, 9.696], [11.312, 0.493, 3.273], [7.821, 7.679, 6.759], [8.726, 8.277, 3.704], [6.702, 8.081, 10.974], [3.482, 5.797, 6.004], [8.536, 0.566, 3.918], [2.238, 3.716, 8.431]], "Te": [[1.907, 4.647, 4.72], [7.944, 0.847, 5.687], [9.455, 10.652, 10.468], [5.005, 0.443, 8.01], [8.027, 8.519, 0.769], [6.401, 8.803, 8.334], [7.164, 9.075, 5.017], [2.497, 1.353, 2.526], [9.892, 9.023, 7.477], [9.817, 1.136, 2.337], [0.366, 11.101, 5.054], [3.211, 7.596, 6.514], [1.025, 5.152, 8.087], [8.4, 5.909, 7.166], [5.772, 3.765, 6.373], [8.128, 4.47, 1.512], [0.828, 7.718, 2.699], [9.208, 2.521, 8.763], [3.181, 5.034, 1.214]]}}, "structure_relaxed_by_dft": {"cubic_cell_side_angstrom": 11.616, "positions_angstrom": {"Ba": [[5.154, 11.091, 0.438], [10.724, 6.522, 10.855], [1.315, 2.252, 10.706]], "Nb": [[11.487, 3.912, 2.221], [6.187, 6.201, 10.546], [9.782, 6.826, 3.779], [1.246, 10.138, 0.35], [5.133, 8.037, 2.903], [2.636, 7.75, 10.566], [1.603, 10.631, 8.576], [6.527, 2.599, 10.273], [2.036, 2.312, 6.966], [3.89, 10.526, 4.35]], "O": [[0.799, 8.451, 11.238], [6.655, 1.815, 0.23], [1.32, 1.051, 8.156], [11.553, 2.081, 1.407], [4.084, 0.43, 3.108], [5.794, 4.361, 10.849], [3.231, 2.589, 1.417], [8.357, 3.61, 10.297], [5.794, 10.454, 9.233], [10.791, 7.425, 1.906], [0.75, 3.781, 6.507], [3.428, 11.158, 8.612], [2.941, 5.305, 3.183], [1.187, 11.218, 10.342], [10.434, 1.641, 10.134], [11.248, 4.452, 9.196], [9.762, 2.958, 2.954], [3.825, 9.262, 2.528], [8.014, 10.475, 0.393], [0.843, 9.571, 2.166], [10.875, 10.728, 0.374], [1.088, 3.353, 3.59], [9.393, 8.787, 10.76], [1.921, 10.591, 4.249], [2.205, 8.812, 8.979], [6.263, 3.497, 8.149], [1.15, 10.261, 6.79], [2.452, 6.867, 0.812], [1.271, 1.178, 5.539], [6.249, 9.782, 6.663], [3.059, 9.448, 11.451], [9.561, 6.118, 5.533], [7.574, 2.774, 5.744], [5.856, 10.15, 4.07], [8.453, 9.87, 8.344], [7.791, 1.432, 9.135], [1.23, 4.563, 1.014], [4.775, 7.856, 7.648], [6.946, 5.375, 6.138], [9.765, 1.001, 6.534], [3.86, 1.92, 7.32], [6.351, 7.654, 4.451], [6.962, 6.2, 8.948], [11.176, 5.379, 3.368], [3.849, 8.448, 4.837], [10.051, 4.586, 0.861], [10.102, 7.361, 8.237], [4.914, 6.486, 1.942], [4.392, 6.938, 10.416], [3.036, 3.333, 5.357], [11.427, 7.958, 4.371], [11.074, 9.996, 8.899], [4.037, 11.174, 5.988], [2.278, 0.124, 1.056], [6.395, 8.938, 1.811], [7.785, 5.955, 0.218], [8.467, 5.731, 2.796], [1.7, 6.187, 9.806], [5.048, 1.391, 9.72], [11.392, 0.465, 3.383], [7.954, 7.788, 6.744], [8.77, 8.341, 3.662], [6.756, 8.109, 11.036], [3.446, 5.916, 6.128], [8.616, 0.678, 3.907], [2.226, 3.713, 8.547]], "Te": [[1.854, 4.669, 4.813], [8.136, 0.895, 5.718], [9.572, 10.686, 10.623], [4.977, 0.435, 8.031], [8.026, 8.57, 0.753], [6.487, 8.929, 8.349], [7.25, 9.203, 5.031], [2.453, 1.339, 2.529], [10.012, 9.12, 7.563], [9.988, 1.153, 2.363], [0.368, 11.199, 5.152], [3.281, 7.725, 6.534], [1.037, 5.156, 8.206], [8.515, 6.025, 7.148], [5.973, 3.762, 6.377], [8.254, 4.516, 1.37], [0.823, 7.791, 2.76], [9.347, 2.58, 8.994], [3.173, 5.174, 1.318]]}}, "run_times": ["melt and quench on the learned potential PET-MAD-S 1.6 (with VASP's single points, to correct its pressure), 6 runs (98 to 103 atoms): 8,174 to 10,155 s each on 4 vCPUs (AMD EPYC).", "r²SCAN+rVV10 relaxation in VASP, 6 runs (98 to 103 atoms): 606 to 3,786 s each on 16 vCPUs (AMD EPYC).", "r²SCAN response to a field in VASP, 4 runs (98 atoms): 2,511 to 5,265 s each on 16 vCPUs (AMD EPYC).", "r²SCAN+rVV10 force constants in VASP, 4 runs (98 atoms): 573 to 844 s each on 16 vCPUs (Intel Xeon).", "r²SCAN+rVV10 elastic constants in VASP, 6 runs (98 to 103 atoms): 753 to 2,414 s each on 16 vCPUs (AMD EPYC).", "HSE06 levels in VASP, 4 runs (98 atoms): 251 to 504 s each on 16 vCPUs (AMD EPYC, Intel Xeon).", "r²SCAN optical spectrum in VASP, 4 runs (98 atoms): 707 to 1,975 s each on 16 vCPUs (AMD EPYC)."]}